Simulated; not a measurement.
{"formula": "Pd8SnSb2", "space_group": "Cm", "property": "orbital make-up of the electronic states", "method": {"name": "r²SCAN, with Löwdin's projections of the states", "program": "our DFT code", "known_error": "In our tests on 61 crystals, our DFT code and VASP agreed within 0.05 eV on a centre and 1 point on a share nine times in ten, but another choice of orbitals often changes a share by 10 to 60% of itself, and typically moves a centre by 0.1 eV, or by 0.3 for an early metal's d and 0.7 for a metal's p."}, "notes": ["Our DFT code projects the states on free atoms' orbitals, made orthogonal by Löwdin's method, and our own script averages over energy, so counts and shares are approximate.", "A shell's centre is the mean energy of the middle 80% of its filled states, over all its element's atoms, and its marks are the means around their 10% and 90% points. Its count includes its share of the bonds, so a formally empty shell has one too.", "Energies are from the Fermi level, and states are counted down to −12 eV, or −17 for Sn 5s, Sn 5p, Sb 5s and Sb 5p. A shell may have gaps between its marks, so its centre is a mean and needn't be a level. Weight in a distant band can pull a mark far out, and the centre too.", "Densities of states are of both spins, and are converged to about 5%, except beside narrow peaks and in dips. Those at the Fermi level are averaged over about 0.1 eV, so beside a steep edge they take in its tail.", "The rest of the states lies in shells that aren't named, such as most elements' outer s, or in no orbital, as between the atoms. Most metals' empty p shells aren't projected on, so their neighbours' counts and shares take in part of that weight.", "These states are calculated without spin–orbit coupling, which would split Sb 5p and Sn 5p."], "values": {"filled_shells": {"Pd 4d": {"electrons_per_atom": 9.4, "centre_eV": -2.94, "lower_mark_eV": -5.0, "upper_mark_eV": -1.3}, "Sn 5s": {"electrons_per_atom": 1.4, "centre_eV": -8.08, "lower_mark_eV": -9.0, "upper_mark_eV": -2.0}, "Sn 5p": {"electrons_per_atom": 2.5, "centre_eV": -3.88, "lower_mark_eV": -5.8, "upper_mark_eV": -0.8}, "Sb 5s": {"electrons_per_atom": 1.5, "centre_eV": -10.39, "lower_mark_eV": -11.4, "upper_mark_eV": -3.6}, "Sb 5p": {"electrons_per_atom": 3.2, "centre_eV": -4.42, "lower_mark_eV": -6.2, "upper_mark_eV": -0.8}}, "states_at_the_fermi_level_per_eV_per_atom": 0.37, "mean_states_per_eV_per_atom_in_ranges_from_the_fermi_level": {"−1.5 to 0 eV": 0.8, "−0.3 to 0 eV": 0.37, "0 to 0.3 eV": 0.35, "0 to 1.5 eV": 0.33}, "shares_at_the_fermi_level_percent": {"Pd 4d": 51, "Sb 5p": 22, "Sn 5p": 10, "Sb 5s": 3, "Sn 5s": 2, "the rest": 12}, "states_at_the_fermi_level_per_eV_per_atom_of_its_element": {"Pd 4d": 0.26, "Sn 5s": 0.069, "Sn 5p": 0.41, "Sb 5s": 0.062, "Sb 5p": 0.44}}, "structure": {"cell": {"a": 7.758, "b": 13.012, "c": 4.384, "beta": 123.08}, "sites": [["Pd", "2a", 0, 0, 0], ["Pd", "2a", 0.2952, 0, 0.7749], ["Pd", "4b", 0.1352, 0.3751, 0.0926], ["Pd", "4b", 0.321, 0.1571, 0.2773], ["Pd", "4b", 0.3487, 0.2953, 0.8025], ["Sn", "2a", 0.5912, 0, 0.5514], ["Sb", "4b", 0.0511, 0.1575, 0.5031]], "relaxed_in": "r²SCAN", "starting_structure": "a calculated one from the Alexandria database"}, "ground_state": {"method": "r²SCAN", "program": "our DFT code", "energy_above_hull_meV_per_atom": 32, "magnetic_order": "none"}, "notes_on_the_results": {"notes": ["Within 1.5 eV of the Fermi level the density of states, per eV and atom and averaged over about 0.1 eV, is highest (1.69) at −1.45 eV. Within 1.5 eV of the Fermi level it is lowest (0.28) at the upper end of that range."]}, "run_times": {"this_property": ["Our DFT code, r²SCAN single point with density of states (11 atoms, 9×9×9 k-mesh, 16×16×16 k-mesh for the density of states): 4.6 min on 16 vCPUs (Intel Xeon)."]}}